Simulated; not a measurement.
{"formula": "KPb2SbCl8", "space_group": "P2/m", "property": "effective masses", "method": {"name": "r²SCAN+rVV10 without spin–orbit coupling or phonons, as the bare bands' conductivity masses, averaged over each edge's carriers at 300 K", "program": "The DFT code and BoltzTraP2 26.3.1", "known_error": "Without spin–orbit coupling, masses in compounds of Tl, Pb, Bi, Po or At can be far off, and in our tests on two lead chalcogenides were about four times the measured ones or more."}, "notes": ["A carrier's mass is the harmonic mean over directions.", "The distance to the next band is the least at one k-point, among the states within 0.1 eV of the edge.", "Spin–orbit coupling on its heavy atoms can change the masses markedly.", "Coordinates of k are in the reciprocal axes of the conventional cell.", "The remaining notes are on the crystal's structure and ground state.", "Without spin–orbit coupling, the gap in r²SCAN+rVV10 of a halide of Tl or Pb is typically about 10% too narrow.", "With spin–orbit coupling a gap in r²SCAN+rVV10 is usually too narrow, so it needn't be nearer the real one than the gap without."], "values": {"electron_mass_mₑ": 0.68, "electron_masses_by_direction_mₑ": {"along [101]": 0.25, "along [10−1]": 5.6, "along b": 5.7}, "electron_density_of_states_mass_mₑ": 2.1, "effective_density_of_conduction_states_at_300_K_per_cm3": 7.5e+19, "conduction_bottom_at": "zone-boundary point k = (0, 0, 0.5)", "distance_to_the_next_conduction_band_eV": 0.01, "hole_mass_mₑ": 0.88, "hole_masses_by_direction_mₑ": {"at 9° from [101]": 0.56, "at 10° from [10−1]": 1.1, "along b": 1.3}, "hole_density_of_states_mass_mₑ": 0.91, "effective_density_of_valence_states_at_300_K_per_cm3": 2.2e+19, "valence_top_at": "zone-boundary point k = (0, 0.5, 0)", "distance_to_the_next_valence_band_eV": 1.05}, "structure": {"cell": {"a": 6.482, "b": 8.695, "c": 6.632, "beta": 90.48}, "sites": [["K", "1a", 0, 0, 0], ["Pb", "2l", 0.5, 0.2493, 0.5], ["Sb", "1b", 0, 0.5, 0], ["Cl", "2m", 0.2599, 0, 0.6251], ["Cl", "2n", 0.2268, 0.5, 0.6649], ["Cl", "4o", 0.2464, 0.2809, 0.1418]], "relaxed_in": "r²SCAN+rVV10", "starting_structure": "a calculated one from the Alexandria database"}, "ground_state": {"method": "r²SCAN+rVV10", "program": "dft", "energy_above_hull_meV_per_atom": 76, "magnetic_order": "none"}, "run_times": {"this_property": ["r²SCAN+rVV10 single point with band energies, 6 runs (12 atoms, 36 k-points): from 4 s (bands at 52 k-points) to 22 s (bands at 270 k-points) on 16 vCPUs, summing to 80 s.", "BoltzTraP2, band interpolation and Boltzmann transport (12 atoms, 3 bands, 818 irreducible k-points): 19 s on 4 vCPUs (Intel Xeon).", "Together these used 23 vCPU-minutes."]}}